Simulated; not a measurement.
{"formula": "Au8Zn2Sn", "space_group": "C2/m", "property": "optical response and colour of a metal", "method": {"name": "r²SCAN", "program": "dft", "known_error": "In our tests on 21 metals, its reflectance near 633 nm missed the measured one by 4 percentage points in the median, but by 19 to 28 in copper, TiN and AuAl₂, and in an earlier test by 38 in VN."}, "notes": ["The spectrum is that of independent particles, without local fields or spin–orbit coupling. The free electrons' damping isn't calculated, but taken as 0.1 eV. The transitions between bands are smeared by 0.1 eV, and their lifetimes, which would smooth peaks and dips, are left out.", "A reflectance is a flat surface's at normal incidence, and the colour is that of its mirror reflection in daylight. They and ε are means over polarisations. The film is free-standing and has that mean ε, and the sunlight is AM1.5G. The sphere is far smaller than the wavelength, and a value for a range is a mean over photon energy.", "r²SCAN puts the filled d bands of Au too high, so any transitions from them begin too low, in a true metal by some tenths of an eV.", "The lowest plasmon is taken as the first energy at which ε₁ rises through zero with an ε₂ under 2, or under 5 if that zero is sharp."], "structure": {"cell": {"a": 15.45, "b": 5.686, "c": 4.545, "beta": 92.57}, "sites": [["Au", "4i", 0.1899, 0, 0.2476], ["Au", "4i", 0.449, 0, 0.7461], ["Au", "8j", 0.1341, 0.2579, 0.7349], ["Zn", "4i", 0.2832, 0, 0.7605], ["Sn", "2a", 0, 0, 0]], "relaxed_in": "r²SCAN", "starting_structure": "a calculated one from the Alexandria database"}, "values": {"unscreened_plasma_energy_of_free_electrons_eV": 6.31, "least_unscreened_plasma_energy_over_polarisations_eV": 6.03, "polarisation_of_plasmon_and_onset": "in the direction in which the crystal conducts best", "lowest_plasmon_eV": null, "interband_onset_eV": null, "reflectance_percent": {"450 nm": 58, "550 nm": 70, "633 nm": 75, "650 nm": 75}, "permittivity_at_633_nm": {"ε1": -17, "ε2": 15}, "interband_ε2": {"0.5 eV": 99, "0.75 eV": 50, "1 eV": 37, "1.25 eV": 29, "1.5 eV": 23, "2 eV": 14, "3 eV": 8.8, "5 eV": 4.6}, "plasmonic_quality_−ε1/ε2_at_633_nm": 1.1, "colour_CIELAB": {"L*": 87, "a*": 0, "b*": 10, "C*": 10}, "sunlight_absorbed_by_an_opaque_piece_percent": 26, "daylight_through_a_10_nm_film_percent": 30, "width_of_hyperbolic_range_eV": 0.0, "absorption_of_a_small_sphere_in_water_um2_per_um3": {"400 to 700 nm": 21, "700 to 1350 nm": 3.3}, "mean_interband_ε2_from_800_to_2500_nm": 42}, "ground_state": {"method": "r²SCAN", "program": "dft", "energy_above_hull_meV_per_atom": 57, "magnetic_order": "none"}, "notes_on_the_results": {"notes": ["The free electrons' plasma energy is 6.31 eV (6.7 at 13° from c, 6.1 at 16° from a and 6.0 along b). The plasmon is given for light polarised in the direction in which the crystal conducts best. That polarisation's ε₁ first rises through zero at 5.59 eV, but with an ε₂ of 4.1 that is too damped to count as a plasmon. With such a loss a zero counts only if its width is under a fifth of its energy, and this one's width is more than that energy. That polarisation has no plasmon up to 22 eV.", "For light polarised in the direction in which the crystal conducts best, the ε₂ of the transitions between bands is already over 1 at 0.3 eV, the lowest energy that is looked at, so no onset is given.", "At 633 nm, depending on the polarisation, the reflectance runs from 72 to 79%, a contrast of 7 points.", "The absorption of a small sphere of it in water has no strong, clear peak between 0.5 and 5 eV, but rises to 94 μm² per μm³ by 5 eV. The sphere's plasmon needs ε₁ near −3.5 and a small ε₂.", "From 5.57 eV to 8 eV, the highest that is looked at, ε₁ is negative for one polarisation and positive for another. But to count as hyperbolic it has to be larger in size than ε₂ in both, and no such range is 0.05 eV wide. Within that stretch it comes nearest at 6.44 eV, where ε is −0.41 + 4.4i along b and 0.40 + 4.2i perpendicular to the ab plane.", "The remaining notes are on the crystal's structure and ground state.", "Another structure of this formula, one from Alexandria in space group C2/m too but with its atoms arranged differently, lies 23 meV per atom below the crystal."]}, "run_times": {"this_property": ["r²SCAN single point with independent-particle optics (11 atoms, 324 k-points, 156 bands, k·p interpolation between the k-points): 54 s on 16 vCPUs (Intel Xeon)."]}}